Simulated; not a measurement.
{"formula": "Ti5Ge3C", "space_group": "P6_3/mcm", "property": "electron–phonon coupling and superconductivity", "method": {"name": "Harmonic phonons and their coupling to the electrons by linear response in r²SCAN, without spin–orbit coupling, and then the isotropic Eliashberg equations, with an assumed μ* of 0.13, the conventional value (arXiv:cond-mat/9604124), which we take at the phonons' root mean square energy", "program": "dft", "known_error": "In our tests on 39 superconductors it gave 0.3 to 5.5 times the measured transition temperature, and typically 1.3 times, on 20 its λ was typically 1.5 times the value inferred from experiment, and a few metals that hardly superconduct, or don't, got transitions of up to 12 K."}, "notes": ["The mesh of phonons stands for a supercell 15 Å wide. The electrons' smearing of 0.4 eV, with which the phonons were calculated, can hide a weak charge-density wave. For the sums over the Fermi surface, the phonons and their coupling were interpolated onto a much denser mesh.", "Spin fluctuations are left out, and if they are strong here they would lower the transition, or remove it.", "Our own script gets the gap at 0 K, which is Δ and not 2Δ, from the isotropic transition by Mitrović's fit, the coherence length from that gap, and the penetration depth from λ and the plasma energy, as means over directions for a crystal without defects."], "caution": "Some of these results are doubtful; see the notes after them.", "structure": {"cell": {"a": 7.535, "c": 5.273}, "sites": [["Ti", "4d", "1/3", "2/3", 0], ["Ti", "6g", 0.226, 0, 0.25], ["Ge", "6g", 0.5953, 0, 0.25], ["C", "2b", 0, 0, 0]], "relaxed_in": "r²SCAN", "starting_structure": "a guess, made by putting other elements into another crystal's structure, and relaxing or resizing it with learned potentials"}, "values": {"electron_phonon_coupling_lambda": 0.47, "lambda_by_the_element_that_moves": {"Ti": 0.22, "Ge": 0.23, "C": 0.02}, "three_lowest_branches_share_of_lambda_percent": 25, "most_strongly_coupled_share_of_the_zone_that_gives_half_of_lambda_percent": 40, "superconducting_temperature_K": 1.1, "superconducting_temperature_at_other_mu_star_K": {"0.10": 2.0, "0.16": 0.54}, "superconducting_temperature_anisotropic_K": 1.2, "superconducting_temperature_by_mcmillans_formula_K": 1.3, "superconducting_temperature_by_allen_and_dynes_formula_K": 1.3, "superconducting_gap_meV": 0.17, "gap_spread_percent": 50, "london_penetration_depth_nm": 90, "coherence_length_nm": 210, "sommerfeld_coefficient_with_phonon_enhancement_mJ_per_K2_per_mol_of_formula_units": 19, "states_of_both_spins_at_fermi_level_per_eV_per_atom": 0.6, "plasma_energy_eV": 2.7, "root_mean_square_fermi_speed_1e6_m_per_s": 0.26, "coupling_weighted_logarithmic_mean_phonon_energy_meV": 20, "coupling_weighted_root_mean_square_phonon_energy_meV": 27, "lambda_times_mean_square_phonon_energy_meV2": 330, "phonon_energy_below_which_half_of_lambda_lies_meV": 20, "highest_phonon_energy_meV": 87}, "ground_state": {"method": "r²SCAN", "program": "dft", "energy_above_hull_meV_per_atom": 0, "magnetic_order": "none"}, "notes_on_the_results": {"notes": ["The anisotropic transition temperature is from equations that let the gap vary over the Fermi surface, and follow the density of states away from the Fermi level. At a quarter of that temperature, the middle 90% of the states at the Fermi level have gaps of 0.13 to 0.22 meV, a spread of 50% of their mean.", "With an eighth of the points on the mesh for the Fermi surface, λ comes out 3% lower, and the transition 0.2 K lower. The full mesh's density of states is within 3% of the converged one. The phonons' own mesh wasn't refined. At q = (0, 0, 0.5) and q = (0.5, 0, 0.5) in the reciprocal axes of the cell that is given, where a distortion would double the primitive cell, the phonons are merely interpolated, so an instability there could be missed."]}, "run_times": {"this_property": ["r²SCAN single point (18 atoms, 45 k-points): 15 s on 4 vCPUs (Intel Xeon).", "r²SCAN single point (18 atoms, 490 k-points): 10 s on 16 vCPUs (Intel Xeon).", "r²SCAN relaxation (18 atoms, 175 k-points, 2 steps): 6 s on 16 vCPUs (Intel Xeon).", "r²SCAN DFPT electron–phonon coupling with its ground state, Boltzmann resistivity and Eliashberg equations (18 atoms, 96 k-points, 12-point q-mesh, 2,592-point fine k- and q-mesh): 19 min on 60 vCPUs (Intel Xeon).", "Together these used 20 vCPU-hours."]}}